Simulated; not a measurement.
{"material": "amorphous SiO₂/largely crystalline HfO₂ with an oxide layer of 75% Ti and 25% W", "family": "dipole layers between amorphous silica and largely crystalline hafnia", "design": {"dopant": "W", "codopant": "Ti", "share": 75}, "added_cations_1e14_per_cm2": {"Ti": 5.44, "W": 1.81}, "method": "Learned potentials made this structure. NEP89 quenched the two films, and PET-MAD relaxed them, and then, with every mass set to 25 u, melted the middle of the stack at 5000 K, held it at 3200 K for 4.5 ps, cooled it to 1400 K in 9 ps and then to 100 K, and relaxed it. r²SCAN at 500 eV (PAW, Γ point, dipole correction) then relaxed it for up to 12 steps, towards 0.12 eV/Å. Atoms tagged 0 stayed where the potentials put them, and those tagged 2 moved as one body. The undoped stacks' and crystalline oxides' values were calculated beforehand in the DFT code, with the same PAW files. A threshold shift is the vacuum step of a blank, which is the same stack with a layer of HfO₂, less this stack's.", "check_against_measurements": "This method missed its check: for six elements, differences between mean shifts were 0.32 V off, where 0.25 was allowed and predicting no change gives 0.44. That supports a large change's direction, and not its size. The other quantities are unchecked. Measured with Ti alone, in other stacks: about +0.25 V for 1 nm of its oxide (Maeng et al., Applied Physics Letters 96, 082905, 2010). No measured shift was compared for W.", "limits": "There is no silicon channel, gate metal or fixed charge, and the layer was put at the interface by hand. The potentials have no explicit long-range electrostatics. PET-MAD's energies favour large dipoles more than r²SCAN's do, so it probably exaggerates differences between layers. The slab's free faces can set its gap. The melt's height is fixed by an assumed volume for each oxide, which the added thickness mostly repeats.", "note": "This is one small glass. Its step scatters from glass to glass by 0.6 to 1.2 V, depending on the layer, so only the mean of many is a prediction. A state's shares are as the DFT code divides it among the atoms, and another division would give other shares.", "zero_of_the_shifts": "The blank only adds HfO₂ to HfO₂, which should shift nothing, yet its vacuum step lies 0.26 ± 0.05 V from that of the stack with no layer, for an unknown cause. So the zero of these shifts is unsure by about that much, and those from the blank were mostly more negative than the measured ones. This layer's mean shift is negative from the blank and positive from the stack with no layer, so the calculation doesn't show which way it moves a threshold.", "threshold_shift_of_all_cells_V": {"mean": -0.244, "standard_error": 0.078, "cells": 125, "mean_from_the_stack_with_no_layer": 0.011}, "r2SCAN": {"vacuum_step_hafnia_less_silica_eV": -1.747, "slab_gap_eV": 3.258, "highest_filled_state_shares": {"O": 0.94, "Si": 0.01, "Hf": 0.02, "Ti": 0.03, "W": 0.0}, "lowest_empty_state_shares": {"O": 0.23, "Si": 0.0, "Hf": 0.02, "Ti": 0.52, "W": 0.23}, "threshold_shift_V": 0.457, "largest_force_left_eV_per_angstrom": 0.883, "dopants": {"Ti": {"effective_coordination_number": 4.34, "oxygen_bond_angstrom": 1.877, "share_of_its_oxygens_on_Si": 0.05, "share_of_its_oxygens_on_Hf": 0.59}, "W": {"effective_coordination_number": 4.5, "oxygen_bond_angstrom": 1.853, "share_of_its_oxygens_on_Si": 0.0, "share_of_its_oxygens_on_Hf": 0.5}}, "Si_O_Si_bridges": 47, "oxygens_on_one_Si": 2, "O_O_bonds": 0}, "structure_from_the_learned_potentials": {"cell_angstrom": [10.5, 10.5, 29.0], "elements": "O O O Si O Si Si Si Si O O O Si O O Si O O Si O Si O O Si O Si O Si O Si O O O O O Si O O Si O Si O O O O O O Si O O O O O O O Si O Si Si Si Si O Si O O O O O Si O O O O Hf O Hf Hf O O O O O O O O O Hf Hf O O O Hf O Hf O O O O Hf O Hf O O O Hf O Hf Hf O O O O Hf Hf Hf O Hf Hf O Hf O O O Hf Hf Hf O O O Hf O Hf O O O O O O O O Hf O O O Ti W Ti O O O O O O O O O O Ti W Ti O O Ti O O O O O Ti O", "tags": "10100111100101111100001100001000111111010101001000010001111010110101010022122122122221112121112222212211211121221221111211112212122111212111122211111111111111111111111111", "positions_angstrom": [[2.774, 5.082, 10.303], [8.64, 5.703, 7.373], [1.924, 9.691, 8.953], [5.654, 4.928, 6.563], [6.681, 10.021, 8.673], [5.48, 0.528, 8.656], [0.313, 4.026, 11.632], [2.742, 5.413, 11.953], [1.598, 4.795, 9.141], [6.353, 4.644, 8.01], [8.553, 8.902, 7.255], [0.976, 2.633, 12.048], [1.719, 0.686, 8.354], [7.755, 0.898, 11.517], [7.833, 6.057, 11.601], [8.93, 10.282, 11.234], [4.313, 9.945, 8.314], [10.421, 0.265, 11.685], [2.967, 1.622, 5.785], [2.766, 3.223, 5.474], [8.082, 9.222, 8.752], [2.188, 3.916, 7.843], [7.801, 7.808, 9.542], [1.241, 1.201, 11.362], [8.873, 7.211, 5.226], [7.969, 4.474, 8.22], [9.904, 9.843, 5.214], [2.728, 4.519, 6.428], [9.273, 4.052, 12.157], [0.227, 0.651, 5.755], [0.451, 7.987, 6.595], [4.494, 1.259, 5.292], [6.76, 3.363, 11.55], [9.113, 10.097, 9.622], [8.304, 4.367, 9.745], [3.235, 8.796, 8.723], [1.447, 1.487, 9.746], [8.383, 8.826, 11.824], [8.563, 2.838, 5.832], [2.642, 0.722, 12.011], [8.208, 5.837, 5.802], [5.532, 1.388, 10.031], [2.876, 1.287, 7.379], [5.256, 1.373, 12.521], [8.455, 3.114, 7.446], [5.592, 3.574, 5.698], [1.133, 5.29, 12.256], [9.53, 8.482, 6.041], [0.432, 0.506, 7.37], [6.58, 5.996, 5.755], [1.726, 0.815, 5.093], [3.809, 8.041, 9.995], [4.114, 5.325, 6.689], [0.811, 6.047, 8.382], [7.326, 1.817, 5.417], [7.516, 7.587, 11.136], [4.34, 9.363, 12.233], [4.019, 0.334, 12.785], [4.384, 7.966, 11.485], [1.43, 6.865, 7.13], [6.359, 1.76, 11.403], [1.761, 5.754, 5.978], [7.944, 4.467, 11.306], [0.416, 4.106, 10.002], [8.563, 4.352, 5.146], [3.445, 6.853, 12.199], [5.712, 1.647, 7.53], [5.942, 7.628, 11.431], [5.797, 2.002, 5.959], [7.97, 7.787, 16.515], [2.737, 7.598, 7.76], [9.898, 2.016, 5.451], [8.089, 3.024, 22.094], [9.563, 10.022, 23.478], [3.68, 3.001, 18.338], [9.565, 3.023, 23.478], [1.726, 8.272, 22.375], [1.451, 8.198, 20.159], [0.359, 4.771, 23.846], [2.839, 6.522, 22.091], [5.378, 8.324, 16.047], [5.56, 6.524, 21.897], [8.418, 1.274, 23.907], [3.167, 4.773, 23.905], [8.088, 6.526, 22.095], [0.958, 6.864, 17.937], [5.222, 3.068, 19.749], [4.145, 9.91, 16.157], [0.358, 8.273, 23.849], [6.233, 3.482, 18.036], [5.559, 10.023, 21.898], [5.215, 10.017, 19.831], [1.437, 4.893, 20.095], [10.498, 6.525, 19.762], [0.312, 3.022, 21.89], [5.607, 1.272, 23.854], [2.841, 3.023, 22.09], [8.418, 8.275, 23.907], [4.313, 3.022, 23.481], [4.133, 1.262, 20.045], [6.976, 1.274, 22.382], [3.166, 1.274, 23.904], [4.012, 8.322, 19.982], [7.402, 5.104, 16.413], [6.978, 4.774, 22.381], [8.692, 2.938, 18.495], [5.09, 6.582, 19.802], [10.435, 9.971, 19.812], [0.31, 10.022, 21.892], [3.472, 6.626, 18.306], [0.31, 6.523, 21.892], [8.419, 4.775, 23.906], [7.791, 8.276, 18.626], [6.974, 8.274, 22.384], [1.728, 4.771, 22.375], [1.38, 1.271, 20.262], [2.626, 4.729, 18.453], [2.619, 1.268, 18.648], [1.173, 2.967, 18.285], [4.31, 10.022, 23.482], [9.338, 8.224, 20.077], [1.301, 9.974, 18.331], [7.797, 3.347, 14.704], [7.817, 4.786, 18.544], [1.727, 1.273, 22.375], [9.564, 6.523, 23.478], [9.367, 1.172, 20.034], [5.608, 4.772, 23.851], [10.402, 8.826, 16.167], [4.311, 6.521, 23.481], [5.562, 3.022, 21.897], [7.853, 1.068, 18.437], [6.381, 6.626, 18.273], [6.582, 8.26, 20.291], [3.166, 8.273, 23.903], [9.007, 9.919, 18.268], [0.358, 1.274, 23.846], [6.641, 1.333, 20.094], [3.426, 4.512, 13.153], [9.388, 4.796, 20.003], [10.315, 2.964, 19.82], [2.838, 10.023, 22.091], [8.087, 10.024, 22.094], [5.606, 8.273, 23.856], [0.76, 3.082, 16.273], [1.036, 10.288, 16.037], [9.883, 7.133, 16.56], [4.1, 4.803, 19.948], [9.016, 6.522, 18.253], [4.821, 5.711, 15.682], [6.482, 9.888, 18.293], [9.937, 4.234, 16.748], [6.868, 6.78, 14.225], [0.025, 1.275, 16.463], [4.91, 3.041, 15.307], [2.37, 4.243, 16.248], [4.0, 0.174, 14.384], [3.797, 4.396, 14.977], [6.419, 6.792, 15.854], [2.564, 8.294, 18.583], [2.58, 0.977, 16.55], [9.765, 6.246, 15.046], [9.218, 4.426, 15.022], [0.179, 3.406, 14.597], [6.652, 4.774, 20.234], [3.823, 10.0, 18.251], [2.523, 8.85, 16.366], [1.172, 10.43, 14.355], [6.58, 3.098, 16.079], [7.039, 1.462, 16.604]]}, "structure_after_r2SCAN": {"cell_angstrom": [10.5, 10.5, 29.0], "elements": "O O O Si O Si Si Si Si O O O Si O O Si O O Si O Si O O Si O Si O Si O Si O O O O O Si O O Si O Si O O O O O O Si O O O O O O O Si O Si Si Si Si O Si O O O O O Si O O O O Hf O Hf Hf O O O O O O O O O Hf Hf O O O Hf O Hf O O O O Hf O Hf O O O Hf O Hf Hf O O O O Hf Hf Hf O Hf Hf O Hf O O O Hf Hf Hf O O O Hf O Hf O O O O O O O O Hf O O O Ti W Ti O O O O O O O O O O Ti W Ti O O Ti O O O O O Ti O", "tags": "10100111100101111100001100001000111111010101001000010001111010110101010022122122122221112121112222212211211121221221111211112212122111212111122211111111111111111111111111", "positions_angstrom": [[2.716, 5.072, 10.259], [8.64, 5.703, 7.373], [1.918, 9.701, 8.954], [5.654, 4.928, 6.563], [6.681, 10.021, 8.673], [5.46, 0.502, 8.629], [0.216, 4.092, 11.543], [2.63, 5.451, 11.875], [1.555, 4.778, 9.107], [6.353, 4.644, 8.01], [8.553, 8.902, 7.255], [0.888, 2.707, 11.942], [1.719, 0.686, 8.354], [7.701, 0.867, 11.49], [7.582, 6.062, 11.581], [8.909, 10.282, 11.228], [4.315, 9.906, 8.253], [10.378, 0.322, 11.665], [2.967, 1.622, 5.785], [2.766, 3.223, 5.474], [8.082, 9.222, 8.752], [2.188, 3.916, 7.843], [7.767, 7.814, 9.545], [1.194, 1.252, 11.336], [8.873, 7.211, 5.226], [7.969, 4.474, 8.22], [9.904, 9.843, 5.214], [2.728, 4.519, 6.428], [9.171, 4.172, 12.14], [0.227, 0.651, 5.755], [0.451, 7.987, 6.595], [4.494, 1.259, 5.292], [6.672, 3.31, 11.483], [9.112, 10.088, 9.622], [8.265, 4.383, 9.754], [3.221, 8.801, 8.72], [1.449, 1.507, 9.728], [8.399, 8.814, 11.82], [8.563, 2.838, 5.832], [2.574, 0.823, 12.062], [8.208, 5.837, 5.802], [5.445, 1.316, 10.037], [2.876, 1.287, 7.379], [5.228, 1.28, 12.55], [8.455, 3.114, 7.446], [5.592, 3.574, 5.698], [0.994, 5.407, 12.12], [9.53, 8.482, 6.041], [0.432, 0.506, 7.37], [6.58, 5.996, 5.755], [1.726, 0.815, 5.093], [3.729, 8.148, 10.073], [4.114, 5.325, 6.689], [0.811, 6.047, 8.382], [7.326, 1.817, 5.417], [7.439, 7.64, 11.133], [4.078, 9.326, 12.483], [3.896, 0.375, 12.897], [4.3, 8.045, 11.563], [1.43, 6.865, 7.13], [6.286, 1.695, 11.391], [1.761, 5.754, 5.978], [7.79, 4.481, 11.275], [0.32, 4.118, 9.921], [8.563, 4.352, 5.146], [3.446, 6.81, 12.177], [5.712, 1.647, 7.53], [5.892, 7.92, 11.438], [5.797, 2.002, 5.959], [7.272, 7.84, 16.216], [2.737, 7.598, 7.76], [9.898, 2.016, 5.451], [7.206, 3.251, 21.866], [8.68, 10.25, 23.251], [2.88, 3.246, 18.122], [8.681, 3.25, 23.251], [0.842, 8.5, 22.148], [0.615, 8.334, 19.871], [-0.525, 4.998, 23.619], [1.955, 6.75, 21.863], [4.716, 8.379, 15.738], [4.676, 6.752, 21.67], [7.534, 1.501, 23.68], [2.283, 5.0, 23.678], [7.204, 6.753, 21.867], [0.141, 6.378, 17.631], [4.335, 3.295, 19.541], [3.829, 10.035, 16.254], [-0.525, 8.501, 23.622], [5.641, 3.308, 17.998], [4.675, 10.25, 21.67], [4.449, 10.31, 19.608], [0.585, 5.013, 19.897], [9.674, 6.66, 19.524], [-0.571, 3.249, 21.663], [4.723, 1.5, 23.626], [1.957, 3.25, 21.863], [7.535, 8.502, 23.68], [3.429, 3.249, 23.253], [3.293, 1.52, 19.892], [6.092, 1.501, 22.155], [2.282, 1.501, 23.676], [3.241, 8.588, 19.866], [6.578, 5.161, 16.326], [6.094, 5.001, 22.153], [8.093, 3.275, 18.185], [4.265, 6.807, 19.566], [9.538, 10.232, 19.555], [-0.574, 10.249, 21.664], [2.683, 6.944, 18.131], [-0.573, 6.751, 21.664], [7.536, 5.003, 23.679], [7.022, 8.471, 18.285], [6.09, 8.502, 22.156], [0.844, 4.998, 22.148], [0.521, 1.518, 20.048], [1.744, 5.021, 18.129], [1.798, 1.544, 18.461], [0.394, 3.155, 18.009], [3.426, 10.25, 23.254], [8.544, 8.426, 19.724], [0.455, 10.211, 18.138], [7.368, 3.697, 14.217], [6.969, 4.962, 18.415], [0.843, 1.5, 22.147], [8.68, 6.751, 23.251], [8.527, 1.476, 19.775], [4.724, 4.999, 23.624], [9.842, 8.745, 16.142], [3.427, 6.749, 23.254], [4.678, 3.249, 21.669], [7.03, 1.546, 18.222], [5.569, 6.834, 18.041], [5.819, 8.594, 19.973], [2.282, 8.5, 23.676], [8.011, 10.233, 18.085], [-0.526, 1.501, 23.619], [5.821, 1.437, 19.924], [3.17, 4.454, 13.045], [8.511, 5.015, 19.877], [9.585, 3.233, 19.584], [1.954, 10.25, 21.864], [7.203, 10.251, 21.867], [4.722, 8.5, 23.629], [0.253, 2.899, 15.94], [0.49, 10.235, 15.863], [9.249, 7.046, 16.33], [3.241, 5.069, 19.64], [8.174, 6.685, 18.05], [4.074, 5.831, 15.607], [5.376, 10.178, 17.73], [9.306, 4.02, 16.143], [6.118, 6.678, 14.005], [-0.656, 1.189, 15.979], [4.499, 3.176, 15.19], [1.751, 4.321, 16.051], [3.768, 0.401, 14.511], [3.239, 4.412, 14.891], [5.731, 6.82, 15.644], [1.915, 8.628, 18.48], [1.782, 1.225, 16.37], [9.265, 6.23, 14.756], [9.05, 4.394, 14.389], [0.044, 3.309, 14.214], [5.742, 5.036, 20.025], [2.954, 10.274, 18.204], [2.011, 9.024, 16.437], [0.809, 10.116, 14.198], [6.267, 3.305, 15.631], [6.79, 1.73, 16.208]]}, "run_times": ["melt and quench of 2 cells with the learned potential PET-MAD, 64 runs (170 atoms): 3,708 to 6,446 s each on 4 vCPUs (AMD EPYC).", "r²SCAN relaxation, 128 runs (170 atoms): 111 to 1,023 s each on 16 vCPUs (AMD EPYC, Intel Xeon).", "HSE06 single point, 4 runs (170 atoms): 633 to 946 s each on 16 vCPUs (AMD EPYC, Intel Xeon)."]}